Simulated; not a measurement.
{"formula": "Fe13Ge3", "space_group": "Pm-3m", "property": "plasma frequency and Fermi velocity", "method": {"name": "r²SCAN", "program": "The DFT code and BoltzTraP2 26.3.1", "known_error": "In our tests on 28 metals, its plasma frequencies missed the measured ones by 13% in the median and were mostly too high, most of all in the magnets Fe and FeSn, at 1.7 and 2.6 times the measured."}, "notes": ["These are the figures of the magnetic order that is given, and can change much with that order.", "The remaining notes are on the crystal's structure and ground state.", "r²SCAN puts the magnetic metals Cr, Fe and Co too low in energy beside many of their compounds, so one that has been made can seem unstable, most of all where that element is among its competing phases.", "r²SCAN can give a metal moments that are too large, or that the real one lacks, and can choose the wrong order."], "caution": "Some of these results are doubtful; see the notes after them.", "structure": {"cell": {"a": 5.775}, "sites": [["Fe", "1a", 0, 0, 0], ["Fe", "1b", 0.5, 0.5, 0.5], ["Fe", "3c", 0, 0.5, 0.5], ["Fe", "8g", 0.2543, 0.2543, 0.2543], ["Ge", "3d", 0.5, 0, 0]], "relaxed_in": "r²SCAN", "starting_structure": "a calculated one from the Materials Project"}, "values": {"plasma_frequency_eV": null, "rms_fermi_velocity_1e5_m_per_s": null, "resistivity_times_mean_free_path_1e-16_ohm_m2": null, "spin_polarisation_of_current_percent": null}, "ground_state": {"method": "r²SCAN", "program": "dft", "energy_above_hull_meV_per_atom": 31, "magnetic_order": "ferromagnetic"}, "notes_on_the_results": {"notes": ["BoltzTraP2 interpolated the bands from 670 irreducible k-points. The sums over the Fermi surface are at 300 K, without spin–orbit coupling. The plasma frequency is Drude's, unscreened. All electrons are taken to have one mean free path λ, which isn't calculated. Correlations that make electrons heavier are left out. The figures below failed a check, so they are only a guide, and aren't given as values.", "The plasma frequency is 4.59 eV in all directions. The root-mean-square velocity is 3.79 × 10⁵ m/s.", "The resistivity times λ is 12.3 × 10⁻¹⁶ Ω m² in all directions.", "The mean plasma frequency is 4.35 eV for the majority spin and 1.45 eV for the minority spin, which add in squares. In these sums the two spins have 0.18 and 0.49 states per eV and atom, with root-mean-square velocities of 6.87 and 1.41 × 10⁵ m/s. With one relaxation time, the current's spin polarisation is 80%, in favour of the majority spin.", "These figures aren't settled: between the two densest k-meshes that were used, the plasma frequency differs by 7%.", "These figures fail our check of the slopes at some points, where the interpolated ones are about 8% too shallow."]}, "run_times": {"this_property": ["r²SCAN single point with band energies, 15 runs (16 atoms, 500 k-points, spin-polarised): from 31 s (bands at 110 k-points) to 2.0 min (bands at 224 k-points) on 16 vCPUs, summing to 18 min.", "BoltzTraP2, band interpolation and Boltzmann transport, 5 runs (16 atoms, 21 bands): from 13 s (55 irreducible k-points) to 22 s (670 irreducible k-points) on 4 vCPUs (AMD EPYC), summing to 90 s.", "Together these used 4.8 vCPU-hours."]}}